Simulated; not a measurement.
{"formula": "ZnInAlO4", "space_group": "Cmcm", "property": "point defect", "of": {"defect": "Gd on In's site"}, "method": {"name": "HSE06 supercell at one k-point, with the atoms held where r²SCAN left them after a search in PBEsol, and corrected for its size, with the 4f electrons of Gd held in the core, as many as Gd³⁺ has", "program": "VASP 6.6.1, with our DFT code for the band gap and the permittivities, and pydefect 0.10.1 for the correction", "known_error": "This sort of defect wasn't checked systematically, but donors' levels deeper than 0.1 eV were 0.3 eV from measured ones on average, and anion vacancies' 0.5 eV; any level at which the 4f shell of Gd gains or loses an electron is missing, and so is any charge that needs one."}, "notes": ["Charges from +2 to −2 were calculated, in a supercell of 84 atoms whose images lie 9.7 Å apart. There, at one mean-value k-point, away from Γ, VASP relaxed 17 defect structures with PBEsol, and then, with r²SCAN, the best at each charge that the defect held. A relaxation stops, often at its first step in the second functional, once it is predicted to gain under 4 meV more in the first or 8 meV in the second, and that gain is counted. One that runs out of steps may have up to 50 meV left. The size correction (after Kumagai and Oba) uses a static permittivity of 8.0 to 18.5 by axis.", "An electron that might trap itself beside it wasn't sought.", "The remaining notes are on the crystal's structure and ground state.", "The gap of an oxide of Zn, Cd, In or tetravalent Sn in r²SCAN is often half the real one."], "caution": "Some of these results are doubtful; see the notes after them.", "values": {"stable_charges": null, "transition_levels": null}, "structure": {"cell": {"a": 5.771, "b": 8.797, "c": 6.348}, "sites": [["Zn", "4c", 0, 0.3353, 0.25], ["In", "4a", 0, 0, 0], ["Al", "4c", 0, 0.6494, 0.25], ["O", "8f", 0, 0.2409, 0.5213], ["O", "8g", 0.2355, 0.5143, 0.25]], "relaxed_in": "r²SCAN", "starting_structure": "a calculated one from the Alexandria database"}, "ground_state": {"method": "r²SCAN", "program": "our DFT code", "energy_above_hull_meV_per_atom": 92, "magnetic_order": "none"}, "notes_on_the_results": {"notes": ["VASP then ran HSE06 on two of the defect's structures and on the perfect cell, with the atoms held. Those are the states that were stable in r²SCAN or might become so, and the hybrid hasn't tested any other charge. The valence-band top is the perfect cell's highest level, moved by r²SCAN's step from its k-point to the true top, and the gap of 3.3 eV is HSE06's by our DFT code.", "Its levels in HSE06 aren't settled, since the study in r²SCAN, with self-interaction taken out, traps a hole on it, and the hybrid binds it less than that study does, and by under 0.6 eV if at all, on a structure from that study.", "Counting from the valence-band top, the study from r²SCAN's energies, in the same gap, has (+1/0) at 0.58 eV. That study's energy at a charge of +1 isn't plain r²SCAN's, whose self-interaction tends to spread a carrier. The trapped hole's energy is taken from its orbital, as calculated in the same structure without that carrier. Not all of that study's levels are settled.", "These further numbers aren't settled. By HSE06's own states, at +1 and 0, (+1/0) lies 0.13 eV above the valence-band top."]}, "run_times": {"this_property": ["Our DFT code, r²SCAN single point (14 atoms, 60 k-points): 17 s on 4 vCPUs (Intel Xeon).", "Our DFT code, HSE06 single point (14 atoms, 64 k-points): 25 s on 16 vCPUs (AMD EPYC).", "Our DFT code, r²SCAN single point with band energies (14 atoms, 180 k-points, bands at 4 k-points): 10 s on 4 vCPUs (Intel Xeon 6975P-C).", "Our DFT code, r²SCAN DFPT Γ-point phonons, permittivity and Born charges with their ground state (14 atoms, 90 k-points, further k-points of its own for the field's response): 3.3 min on 4 vCPUs (Intel Xeon Platinum 8375C).", "pydefect, finite-size charge corrections, 20 runs: 2 to 6 s each on 4 vCPUs (AMD EPYC), summing to 61 s.", "Its runs, timed or not, include those on the perfect crystal, and the semilocal search for the defect's structures."]}}